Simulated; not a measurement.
{"material": "amorphous Zr₀.₈Ta₀.₂O₂.₁ on monolayer WS₂", "family": "amorphous insulators on monolayer channels", "design": {"channel": "WS2", "host": "Zr", "guest": "Ta", "share": 0.2, "nitrogen": 0}, "what": "one periodic stack of amorphous Zr₀.₈Ta₀.₂O₂.₁ and monolayer WS₂, with two interfaces", "formula": "Ta8W12Zr32H8O88S24", "method": "A stack is periodic, with one perfect trigonal prismatic sheet of 12 formula units between the two faces of a film of the insulator. The film was melted and quenched alone by the learned potential PET-MAD, with every mass set to 25 u, and four hydrogens on each face, which extra anions balance (two H₂O in an oxide). Restraints kept it within 21 Å, the anions apart, and each hydrogen on an anion near its face. That potential, with D3's dispersion, laid the sheet on the film and set the stack's height. Then r²SCAN+rVV10 relaxed its atoms for up to about eight steps at Γ, and r²SCAN at one other k-point lined up the sheet and the film's middle by the potentials at their atoms. The insulator's edges are medians over 6 cells of the glass alone, which PET-MAD quenched and r²SCAN relaxed. They are from PBE0 with 1/ε∞ of exact exchange, in one snapshot of PET-MAD's zero-point and 300 K vibrations. The sheet is cut from the 2H crystal, as r²SCAN+rVV10 relaxes that. Its edges are the free sheet's in HSE06, each moved as spin–orbit coupling moves r²SCAN's. The code is our DFT code, but for the crystal, the spin–orbit shifts and the glass's ε∞, which are VASP's.", "check_against_measurements": {"summary": "This method failed its check, against 20 barriers for holes by photoemission on MoS₂ and WS₂ of one or more layers. A change of insulator was 1.31 eV off (root mean square), where 0.5 was allowed and predicting no change gives 1.28. The values were 1.0 eV off, and the worst, one each of TiO₂ and ZnO, 2.5 eV. Three changes of channel on silica were 0.95 eV off, against 0.57. Six conduction edges by internal photoemission were from 0.4 eV too low to 1.4 eV too high. These figures are from before hydrogen was tethered to the anions in the melt. The channel's gap, which the barrier for electrons subtracts, is unchecked, as are the density, the permittivity and the bonds.", "properties": {}}, "caveats": ["The barriers rest on the dipoles of the film's faces, which the potential and the assumed amount of hydrogen set, and the standard errors leave that out. The potential feels no long-range field, and nothing keeps a film unpolarised. So a stack's barriers are for the film's middle, between faces whose own can differ by 2 eV. An insulator that is grown on a sheet may meet it quite differently, and its screening of the sheet's gap isn't included.", "A stack has a gap if r²SCAN gives it over 0.3 eV at its one k-point. The others are averaged in, and the mean is unsound if they are the majority.", "By our own rule, a cell is partly crystallised if its cations' strongest Bragg peak is over half a perfect crystal's. Glassy ones have 0.15 to 0.4 of it, and some lie between.", "The hybrid's gaps of these glasses can miss those of real films by about 2 eV either way. Silica's is 9.9 eV against a measured 8.9 (Afanas'ev and Stesmans, 2000).", "The quick quench leaves defects in some films, such as molecules of water, or silicon with under four anions."], "against_photoemission": "This very pair wasn't compared. In the check's ZrO₂ on monolayer WS₂, the barrier for holes is 0.57 eV below one group's measured value. This design may miss by another amount.", "this_stack": {"electron_barrier_ev": 0.85, "hole_barrier_ev": 2.609, "r2scan_gap_at_one_k_point_ev": 2.441}, "mean_of_all_stacks": {"electron_barrier_ev": 1.223, "hole_barrier_ev": 2.236, "percent_with_a_gap": 100.0}, "partly_crystallised": false, "strongest_bragg_peak_of_the_cations": 0.322, "closest_pair_across_without_hydrogen": {"atoms": "S–O", "angstrom": 2.91}, "hydrogens_on_no_anion": 0, "oxygens_with_two_or_more_hydrogens": 2, "quench_ps": 14.1, "structure_from_learned_potential": {"lattice_angstrom": [[10.97, 0.0, 0.0], [-5.485, 9.5, 0.0], [0.0, 0.0, 26.605]], "sites_fractional": [["W", 0.1986, 0.6834, 0.0623], ["S", 0.866, 0.3506, 0.0028], ["S", 0.8649, 0.3512, 0.1205], ["W", 0.3663, 0.0173, 0.0619], ["S", 0.0329, 0.6846, 0.0032], ["S", 0.0315, 0.6832, 0.1208], ["W", 0.1995, 0.1849, 0.0619], ["S", 0.8683, 0.8516, 0.0042], ["S", 0.8655, 0.8501, 0.1209], ["W", 0.365, 0.517, 0.0619], ["S", 0.0321, 0.1832, 0.0034], ["S", 0.0329, 0.1843, 0.1209], ["W", 0.5316, 0.8495, 0.0622], ["S", 0.1984, 0.5172, 0.0033], ["S", 0.1984, 0.5167, 0.1209], ["W", 0.5328, 0.351, 0.0612], ["S", 0.199, 0.0172, 0.0035], ["S", 0.1993, 0.0179, 0.12], ["W", 0.6991, 0.6844, 0.0615], ["S", 0.3657, 0.3508, 0.0027], ["S", 0.3667, 0.3513, 0.12], ["W", 0.8663, 0.0173, 0.0624], ["S", 0.5316, 0.6836, 0.0035], ["S", 0.5326, 0.6835, 0.1206], ["W", 0.6996, 0.1841, 0.0614], ["S", 0.3655, 0.8501, 0.0036], ["S", 0.3656, 0.8509, 0.1212], ["W", 0.8662, 0.5173, 0.0614], ["S", 0.5321, 0.1834, 0.0028], ["S", 0.5337, 0.1849, 0.1196], ["W", 0.0327, 0.85, 0.0624], ["S", 0.6996, 0.5184, 0.0026], ["S", 0.6998, 0.5186, 0.1193], ["W", 0.0319, 0.3504, 0.062], ["S", 0.699, 0.0153, 0.0034], ["S", 0.6988, 0.0175, 0.1205], ["O", 0.9262, 0.6951, 0.5717], ["Zr", 0.7206, 0.1584, 0.3027], ["O", 0.6932, 0.2161, 0.468], ["O", 0.7014, 0.6478, 0.7735], ["O", 0.979, 0.5343, 0.4303], ["O", 0.8125, 0.2048, 0.7548], ["O", 0.3631, 0.3134, 0.8573], ["O", 0.3093, 0.1547, 0.3248], ["Zr", 0.6807, 0.8393, 0.3242], ["Zr", 0.4268, 0.7412, 0.6417], ["O", 0.8231, 0.3791, 0.658], ["Zr", 0.907, 0.5069, 0.6001], ["Ta", 0.7606, 0.8447, 0.6665], ["O", 0.2775, 0.5372, 0.3936], ["O", 0.9204, 0.3509, 0.3395], ["Zr", 0.0027, 0.5022, 0.2782], ["O", 0.4071, 0.6375, 0.5681], ["O", 0.209, 0.2934, 0.4697], ["O", 0.4637, 0.0392, 0.6744], ["O", 0.9078, 0.8015, 0.8279], ["Zr", 0.8724, 0.6317, 0.3988], ["O", 0.637, 0.5335, 0.8695], ["O", 0.3175, 0.949, 0.2854], ["O", 0.5613, 0.3584, 0.6741], ["Zr", 0.0724, 0.1548, 0.4211], ["Zr", 0.3598, 0.7934, 0.2898], ["O", 0.4914, 0.4322, 0.3039], ["Zr", 0.1465, 0.8307, 0.5917], ["O", 0.8958, 0.5751, 0.7452], ["O", 0.7952, 0.695, 0.6829], ["O", 0.0091, 0.4383, 0.5614], ["O", 0.3477, 0.8354, 0.5933], ["O", 0.7142, 0.136, 0.5743], ["O", 0.635, 0.8874, 0.3963], ["O", 0.3407, 0.1379, 0.7231], ["O", 0.6247, 0.605, 0.6037], ["O", 0.2724, 0.7715, 0.3565], ["Ta", 0.7548, 0.9852, 0.5584], ["O", 0.1377, 0.9886, 0.5394], ["Ta", 0.4176, 0.1761, 0.6543], ["O", 0.5274, 0.6898, 0.4618], ["Zr", 0.2255, 0.3595, 0.7041], ["Zr", 0.2223, 0.0575, 0.2543], ["O", 0.5776, 0.7785, 0.7026], ["O", 0.781, 0.6635, 0.462], ["Ta", 0.7094, 0.7536, 0.8405], ["Zr", 0.3468, 0.956, 0.7414], ["Zr", 0.3351, 0.469, 0.3341], ["O", 0.7556, 0.9328, 0.8181], ["Zr", 0.2335, 0.9497, 0.3609], ["O", 0.3144, 0.7542, 0.7005], ["O", 0.6315, 0.8619, 0.6097], ["O", 0.852, 0.0572, 0.3149], ["O", 0.1273, 0.2474, 0.3534], ["O", 0.72, 0.4279, 0.391], ["Zr", 0.3818, 0.7673, 0.5238], ["O", 0.9598, 0.6348, 0.3275], ["O", 0.1882, 0.6575, 0.2548], ["O", 0.8897, 0.9462, 0.6115], ["Zr", 0.0991, 0.6215, 0.7237], ["O", 0.9509, 0.1337, 0.5458], ["O", 0.2124, 0.6424, 0.7847], ["O", 0.779, 0.7687, 0.2746], ["Zr", 0.8859, 0.2494, 0.6851], ["O", 0.098, 0.1516, 0.2486], ["O", 0.168, 0.427, 0.2867], ["O", 0.1881, 0.7763, 0.5199], ["O", 0.3782, 0.5052, 0.746], ["O", 0.4273, 0.4048, 0.3947], ["O", 0.6965, 0.1409, 0.3775], ["Zr", 0.3901, 0.4833, 0.4587], ["O", 0.6145, 0.2589, 0.2992], ["O", 0.3007, 0.2773, 0.6455], ["Zr", 0.5581, 0.0211, 0.4351], ["O", 0.7594, 0.0389, 0.679], ["O", 0.1299, 0.8305, 0.7388], ["O", 0.3661, 0.8345, 0.4492], ["O", 0.5847, 0.947, 0.2875], ["O", 0.975, 0.2761, 0.4485], ["O", 0.341, 0.5307, 0.6511], ["O", 0.7197, 0.7899, 0.9111], ["O", 0.062, 0.8741, 0.222], ["Zr", 0.6095, 0.2143, 0.539], ["O", 0.901, 0.5786, 0.2372], ["Zr", 0.9276, 0.7871, 0.7564], ["O", 0.0744, 0.6634, 0.6421], ["O", 0.3696, 0.1794, 0.21], ["O", 0.6011, 0.9382, 0.5066], ["Zr", 0.1962, 0.6546, 0.4238], ["O", 0.3391, 0.0531, 0.8087], ["Zr", 0.0783, 0.3422, 0.5177], ["O", 0.2036, 0.0111, 0.6321], ["Zr", 0.8419, 0.3266, 0.4124], ["O", 0.5014, 0.4698, 0.5185], ["O", 0.4648, 0.2174, 0.5845], ["O", 0.4383, 0.0828, 0.3914], ["Ta", 0.0234, 0.2252, 0.2913], ["O", 0.8903, 0.9877, 0.4408], ["O", 0.757, 0.8281, 0.5209], ["O", 0.4348, 0.0666, 0.4966], ["O", 0.7339, 0.4298, 0.5492], ["Ta", 0.7231, 0.8088, 0.4437], ["O", 0.5528, 0.3528, 0.7786], ["O", 0.0413, 0.2104, 0.6566], ["Zr", 0.7268, 0.6207, 0.5407], ["O", 0.5138, 0.6894, 0.8301], ["Zr", 0.4075, 0.6858, 0.7696], ["O", 0.0621, 0.9083, 0.3177], ["O", 0.4664, 0.6781, 0.3122], ["O", 0.2412, 0.5595, 0.4874], ["O", 0.2129, 0.3191, 0.5643], ["O", 0.6156, 0.4081, 0.2234], ["O", 0.0787, 0.4262, 0.7099], ["Zr", 0.5028, 0.284, 0.3547], ["O", 0.2036, 0.2355, 0.765], ["Zr", 0.2268, 0.9568, 0.4811], ["O", 0.7633, 0.748, 0.3772], ["Zr", 0.4171, 0.4585, 0.5934], ["O", 0.8704, 0.9282, 0.7267], ["O", 0.1062, 0.7993, 0.4187], ["Ta", 0.3589, 0.2268, 0.7925], ["O", 0.8983, 0.2773, 0.2522], ["Zr", 0.6871, 0.4945, 0.7279], ["Ta", 0.9409, 0.754, 0.2707], ["Zr", 0.1058, 0.1253, 0.6018], ["O", 0.1872, 0.0571, 0.4218], ["Zr", 0.7085, 0.9995, 0.7551], ["O", 0.5023, 0.9228, 0.7706], ["H", 0.5333, 0.4449, 0.2701], ["H", 0.6278, 0.3517, 0.2498], ["H", 0.4602, 0.2638, 0.2046], ["H", 0.7109, 0.4765, 0.2133], ["H", 0.6594, 0.4826, 0.8448], ["H", 0.2875, 0.3246, 0.8701], ["H", 0.534, 0.4731, 0.8719], ["H", 0.732, 0.8791, 0.9218]]}, "structure_after_r2scan": {"lattice_angstrom": [[10.97, 0.0, 0.0], [-5.485, 9.5, 0.0], [0.0, 0.0, 26.605]], "sites_fractional": [["W", 0.2201, 0.7245, 0.0641], ["S", 0.8874, 0.3909, 0.0051], ["S", 0.8869, 0.3919, 0.1233], ["W", 0.3866, 0.0578, 0.0641], ["S", 0.0537, 0.724, 0.0046], ["S", 0.0533, 0.7241, 0.1226], ["W", 0.2201, 0.2245, 0.0641], ["S", 0.8866, 0.8928, 0.0053], ["S", 0.8872, 0.891, 0.1232], ["W", 0.3869, 0.558, 0.0644], ["S", 0.0534, 0.2247, 0.0054], ["S", 0.0541, 0.2249, 0.1235], ["W", 0.5533, 0.8913, 0.0647], ["S", 0.2203, 0.5576, 0.0054], ["S", 0.2202, 0.5583, 0.1234], ["W", 0.5537, 0.3912, 0.0643], ["S", 0.2203, 0.058, 0.0048], ["S", 0.2173, 0.0554, 0.122], ["W", 0.7201, 0.7253, 0.064], ["S", 0.3872, 0.3917, 0.0053], ["S", 0.3868, 0.3912, 0.1232], ["W", 0.8872, 0.0584, 0.0646], ["S", 0.5525, 0.7249, 0.0055], ["S", 0.5538, 0.7246, 0.1235], ["W", 0.7207, 0.2249, 0.0641], ["S", 0.3873, 0.8913, 0.0054], ["S", 0.386, 0.8913, 0.1236], ["W", 0.8875, 0.5579, 0.0638], ["S", 0.5537, 0.2247, 0.0051], ["S", 0.5542, 0.2241, 0.1227], ["W", 0.0526, 0.8901, 0.0635], ["S", 0.7203, 0.5579, 0.0052], ["S", 0.7215, 0.5594, 0.1225], ["W", 0.0536, 0.3913, 0.0644], ["S", 0.72, 0.0574, 0.0056], ["S", 0.7205, 0.0585, 0.1236], ["O", 0.9227, 0.6846, 0.5703], ["Zr", 0.7132, 0.1548, 0.3035], ["O", 0.6865, 0.2147, 0.4692], ["O", 0.7001, 0.6264, 0.7668], ["O", 0.9719, 0.532, 0.431], ["O", 0.8091, 0.1799, 0.7492], ["O", 0.3374, 0.2733, 0.8541], ["O", 0.3028, 0.1515, 0.3268], ["Zr", 0.6739, 0.8344, 0.3245], ["Zr", 0.4202, 0.7158, 0.6389], ["O", 0.7969, 0.3696, 0.6636], ["Zr", 0.8913, 0.4966, 0.6047], ["Ta", 0.7458, 0.8033, 0.6583], ["O", 0.2739, 0.5338, 0.3964], ["O", 0.9139, 0.3477, 0.3415], ["Zr", 0.9943, 0.4984, 0.2795], ["O", 0.3969, 0.6144, 0.5672], ["O", 0.2033, 0.2885, 0.472], ["O", 0.4629, 0.0282, 0.6684], ["O", 0.9117, 0.7868, 0.8205], ["Zr", 0.8651, 0.628, 0.3996], ["O", 0.6449, 0.5107, 0.8567], ["O", 0.3122, 0.9466, 0.287], ["O", 0.5379, 0.3561, 0.6677], ["Zr", 0.0646, 0.1514, 0.4235], ["Zr", 0.3535, 0.7901, 0.291], ["O", 0.487, 0.431, 0.3074], ["Zr", 0.1426, 0.8123, 0.5897], ["O", 0.8988, 0.5582, 0.7437], ["O", 0.7967, 0.663, 0.6767], ["O", 0.9878, 0.4131, 0.5696], ["O", 0.3413, 0.8146, 0.5919], ["O", 0.7041, 0.1277, 0.575], ["O", 0.6238, 0.881, 0.3972], ["O", 0.3429, 0.1207, 0.7199], ["O", 0.6279, 0.6172, 0.605], ["O", 0.2643, 0.7664, 0.3575], ["Ta", 0.7506, 0.9798, 0.5587], ["O", 0.1291, 0.9772, 0.5388], ["Ta", 0.4044, 0.1567, 0.6507], ["O", 0.5173, 0.6833, 0.466], ["Zr", 0.2093, 0.3364, 0.7023], ["Zr", 0.2192, 0.0572, 0.2554], ["O", 0.5725, 0.7513, 0.6978], ["O", 0.773, 0.6597, 0.4625], ["Ta", 0.7128, 0.732, 0.8342], ["Zr", 0.348, 0.9379, 0.7373], ["Zr", 0.328, 0.4655, 0.3364], ["O", 0.7586, 0.9131, 0.8131], ["Zr", 0.2265, 0.9461, 0.3615], ["O", 0.3116, 0.7325, 0.6973], ["O", 0.6201, 0.8491, 0.6057], ["O", 0.8441, 0.0538, 0.3176], ["O", 0.1192, 0.2432, 0.3559], ["O", 0.7143, 0.4245, 0.3927], ["Zr", 0.3826, 0.7531, 0.5231], ["O", 0.951, 0.6322, 0.3285], ["O", 0.1792, 0.6532, 0.2574], ["O", 0.8808, 0.9263, 0.6082], ["Zr", 0.0976, 0.6026, 0.7228], ["O", 0.9478, 0.1282, 0.5468], ["O", 0.2132, 0.6318, 0.7837], ["O", 0.773, 0.7667, 0.2748], ["Zr", 0.8676, 0.2283, 0.6793], ["O", 0.0908, 0.1462, 0.2511], ["O", 0.1612, 0.4223, 0.2893], ["O", 0.1854, 0.7671, 0.5177], ["O", 0.3559, 0.4774, 0.7479], ["O", 0.4224, 0.4002, 0.3978], ["O", 0.6894, 0.1382, 0.3788], ["Zr", 0.3843, 0.4748, 0.4616], ["O", 0.6092, 0.2575, 0.3011], ["O", 0.2786, 0.2472, 0.6453], ["Zr", 0.5523, 0.0165, 0.4357], ["O", 0.7512, 0.0187, 0.6728], ["O", 0.1315, 0.8146, 0.7331], ["O", 0.3656, 0.8262, 0.4496], ["O", 0.5784, 0.9438, 0.2896], ["O", 0.9705, 0.2763, 0.4524], ["O", 0.3409, 0.5052, 0.6511], ["O", 0.7241, 0.7457, 0.9056], ["O", 0.061, 0.8738, 0.2231], ["Zr", 0.6031, 0.2103, 0.5389], ["O", 0.8949, 0.5769, 0.2383], ["Zr", 0.9264, 0.7645, 0.75], ["O", 0.0689, 0.649, 0.641], ["O", 0.3691, 0.1874, 0.2139], ["O", 0.6072, 0.9362, 0.5037], ["Zr", 0.1902, 0.6514, 0.4253], ["O", 0.3394, 0.0322, 0.8043], ["Zr", 0.0757, 0.3414, 0.5215], ["O", 0.2038, 0.9946, 0.6293], ["Zr", 0.8371, 0.3235, 0.4141], ["O", 0.5031, 0.463, 0.5203], ["O", 0.454, 0.2227, 0.5814], ["O", 0.4281, 0.0771, 0.3942], ["Ta", 0.0164, 0.2205, 0.2933], ["O", 0.8796, 0.9847, 0.4414], ["O", 0.7536, 0.8232, 0.521], ["O", 0.4305, 0.0571, 0.4985], ["O", 0.7262, 0.4246, 0.5514], ["Ta", 0.7127, 0.8075, 0.4447], ["O", 0.539, 0.3376, 0.774], ["O", 0.0269, 0.1919, 0.6538], ["Zr", 0.7248, 0.6186, 0.5395], ["O", 0.5167, 0.6739, 0.8259], ["Zr", 0.4047, 0.6667, 0.7676], ["O", 0.0555, 0.9041, 0.3186], ["O", 0.459, 0.6738, 0.3136], ["O", 0.2304, 0.5507, 0.4895], ["O", 0.2121, 0.3119, 0.5656], ["O", 0.6114, 0.4158, 0.2265], ["O", 0.0635, 0.4048, 0.7062], ["Zr", 0.4971, 0.2803, 0.3569], ["O", 0.1897, 0.2031, 0.7591], ["Zr", 0.2218, 0.9515, 0.4809], ["O", 0.7524, 0.7439, 0.3787], ["Zr", 0.4186, 0.432, 0.5959], ["O", 0.8565, 0.8935, 0.7181], ["O", 0.103, 0.7967, 0.4201], ["Ta", 0.3474, 0.2026, 0.7894], ["O", 0.891, 0.2722, 0.2545], ["Zr", 0.6851, 0.4677, 0.7223], ["Ta", 0.9358, 0.753, 0.2708], ["Zr", 0.0961, 0.1098, 0.6], ["O", 0.1774, 0.0523, 0.423], ["Zr", 0.7116, 0.9736, 0.7486], ["O", 0.5056, 0.9042, 0.7638], ["H", 0.5289, 0.4465, 0.2734], ["H", 0.6255, 0.3561, 0.251], ["H", 0.4584, 0.2733, 0.208], ["H", 0.7064, 0.486, 0.2165], ["H", 0.5954, 0.4457, 0.8282], ["H", 0.2961, 0.3298, 0.8626], ["H", 0.5887, 0.4785, 0.8871], ["H", 0.7736, 0.8394, 0.9198]]}, "definitions": "The barrier for holes is the channel's valence edge less the insulator's, and that for electrons is the insulator's conduction edge less the channel's. By our own rule, the glass's valence edge passes over one filled level for every 20 anions, which in oxides usually puts it 0.2 to 0.7 eV under the highest, and with nitrogen can put it further. Its conduction edge passes over up to as many empty levels that are spread over fewer than ten atoms.", "run_times": ["r²SCAN and HSE06 on the channel in our DFT code, 2 runs (3 to 12 atoms): 22 to 28 s each on 16 vCPUs (AMD EPYC, Intel Xeon).", "melt, quench and vibrations of the glass with PET-MAD, 6 runs (93 atoms): 1,764 to 1,951 s each on 4 vCPUs (AMD EPYC).", "r²SCAN relaxation of the glass in our DFT code, 6 runs (93 atoms): 109 to 373 s each on 16 vCPUs (AMD EPYC, Intel Xeon).", "levels of the glass in our DFT code, once with HSE06 and twice with dielectric-dependent PBE0, 6 runs (93 atoms): 173 to 375 s each on 16 vCPUs (AMD EPYC).", "melt and quench of the film with PET-MAD, 16 runs (136 atoms): 1,076 to 2,406 s each on 4 vCPUs (AMD EPYC, Intel Xeon).", "relaxation of the sheet on the film with PET-MAD and D3, 16 runs (172 atoms): 397 to 988 s each on 4 vCPUs (AMD EPYC).", "r²SCAN+rVV10 relaxation of the stack in our DFT code, 16 runs (172 atoms): 67 to 182 s each on 16 vCPUs (AMD EPYC, Intel Xeon)."]}